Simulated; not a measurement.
{"formula": "ScZr2Au3", "space_group": "Cmmm", "property": "Mössbauer parameters", "of": {"nucleus": "197Au"}, "method": {"name": "r²SCAN", "program": "dft", "known_error": "Those of linear gold(I) were 11 to 38% too small, and those of square-planar gold(III) up to 1.9 mm/s off, most of all where the measured one is near zero. These runs use the DFT code's usual PAW data, as the ground state did."}, "notes": ["The hyperfine field rests on the calculated magnetic order, leaves out its orbital and dipolar parts, which can be as large, and isn't given as a value. It has hardly been tested at this nucleus, and may be several times off.", "Spin–orbit coupling is left out, which can move the gradients at and beside Au. In our tests it moved some heavy elements' by next to nothing, and Bi's in Bi₂Se₃ by over half.", "The gradients are those of the magnetic state, whose order, uneven filling of the orbitals or slight distortion can give a site a gradient or an asymmetry that the structure's symmetry forbids.", "The line was fitted to shifts from −1.47 to +2.45 mm/s, so one outside that range may be further off.", "The remaining notes are on the crystal's structure and ground state.", "r²SCAN can give a metal moments that are too large, or that the real one lacks, and can choose the wrong order."], "caution": "The crystal's structure or ground state is in some doubt; see the notes after the results.", "structure": {"cell": {"a": 4.815, "b": 14.383, "c": 6.88}, "sites": [["Sc", "4i", 0, 0.3299, 0], ["Zr", "2a", 0, 0, 0], ["Zr", "2d", 0, 0, 0.5], ["Zr", "4j", 0, 0.3515, 0.5], ["Au", "4l", 0, 0.5, 0.2132], ["Au", "8n", 0, 0.1805, 0.2658]], "relaxed_in": "r²SCAN", "starting_structure": "a calculated one from the Alexandria database"}, "values": {"sites": {"Au1": {"isomer_shift_mm_per_s": null, "quadrupole_splitting_mm_per_s": -2.29, "Vzz_1e21_V_per_m2": -20.3, "asymmetry": 0.62, "Vzz_axis": "along c (towards a neighbouring Au)", "contact_hyperfine_field_T": null}, "Au2": {"isomer_shift_mm_per_s": null, "quadrupole_splitting_mm_per_s": 0.36, "Vzz_1e21_V_per_m2": 3.38, "asymmetry": 0.06, "Vzz_axis": "at 56° to its shortest bond (to Sc)", "contact_hyperfine_field_T": null}}}, "ground_state": {"method": "r²SCAN", "program": "dft", "energy_above_hull_meV_per_atom": 55, "magnetic_order": "ferromagnetic", "kind_of_order_is_decided_in_this_method": false}, "notes_on_the_results": {"notes": ["The parameters are for atoms at rest. Velocities are for the γ ray of 77.3 keV. The splitting has the sign of eQVzz, for the ground level's tabulated quadrupole moment Q of +547 mb (Stone, IAEA, INDC(NDS)-0833, 2021). A site's number counts its element's sites in the structure's order.", "At Au1 the isomer shift comes out as +6.19 mm/s.", "At Au1 the calculation gives a contact hyperfine field of −36.2 T, counted as positive along the crystal's net spin moment.", "At Au2 the isomer shift comes out as +5.04 mm/s.", "At Au2 the calculation gives a contact hyperfine field of −20.9 T, counted as positive along the crystal's net spin moment.", "By Löwdin's projections in the DFT code, Au1's d orbitals hold 9.52 electrons, and dxy + dx²−y² − (dxz + dyz)/2 − dz² is +0.01, with z along the axis of Vzz; Au2's d orbitals hold 9.57 electrons, and dxy + dx²−y² − (dxz + dyz)/2 − dz² is −0.01, with z along the axis of Vzz. These counts move charge from anions to cations, so they compare only between sites with like neighbours, and to about 0.03 electron. A positive imbalance makes Vzz more positive, but uneven p orbitals, which aren't counted, often outweigh it.", "The isomer shift is against a source in Pt, from the density at the nucleus by a straight line that is fitted to the measured shifts of 12 sites. It misses those by nearly a fifth of their range, so the shift isn't given as a value.", "The remaining notes are on the crystal's structure and ground state.", "The magnetic order is undecided, since the lowest states are too close to rank with confidence."]}, "run_times": {"this_property": ["r²SCAN single point with electric field gradients (12 atoms, 900 k-points, spin-polarised): 68 s on 16 vCPUs (Intel Xeon).", "r²SCAN single point with electric field gradients on a coarser k-mesh as a check (12 atoms, 420 k-points, spin-polarised): 81 s on 16 vCPUs (Intel Xeon).", "r²SCAN single point (12 atoms, 384 k-points, spin-polarised): 2.0 min on 16 vCPUs (Intel Xeon).", "Together these used 71 vCPU-minutes."]}}